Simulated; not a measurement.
{"subject": "A step of wet etching: the Si–N bond of SiCl(OH)₂–NHSiH₃, attacked in water by H₂PO₄⁻, with 3 further water molecules", "context": "The cluster is a free molecule that stands for one site of nitride with leftover Cl, with no lattice to hold it. The etchant is met in hot phosphoric acid. Clusters and etchants are crossed systematically, so this needn't be a workable etch, and one step's rate isn't a film's etch rate.", "cluster_smiles": "O[Si:1](O)(Cl)[NH:2][SiH3]", "etchant_smiles": "[O-:3]P(O)(O)=O", "numbered_atoms": "1 is the centre, 2 leaves it, and 3 or an atom like it attacks. Protons on N, O, S and halogens are free to move, so the names are of the starting forms.", "total_charge": -1, "method": {"search": "A learned potential (OrbMol-v2), with a correction for the solvent that we fitted to DFT, searched at random for the complexes, intermediates and saddles, with protons passing directly or by way of the other molecules. It kept only paths on which the named etchant breaks the named bond, though a water may bind the centre too, and which leave the cluster's other bonds whole. So an attack by another of the molecules, on another bond or on a capping group may be faster. Most of that search ran on a quicker network that we taught to copy the potential, which then refined the lowest. All structures are closed shells, so no path by way of radicals, or of the solid's own electrons and holes, was searched.", "structures_and_vibrations": "B3LYP-D4 in PySCF, in a C-PCM continuum of water with SMD's radii (but at least 2 Å for metals), then converged the lowest candidates, followed each saddle downhill to both its ends by relaxations in short steps, and gave the vibrations, by differences of its forces. Its basis is def2-SVP on H to F, and def2-TZVP on heavier atoms without the main groups' f functions, with diffuse functions on N, chalcogens and halogens. Every structure, vibration and energy here is from DFT or beyond. ", "energies": "Final energies are single points by PySCF, in the def2-TZVPD basis with density fitting, in SMD's continuum of water at 25 °C, with SMD18's radii for Br and I and at least 2 Å for each metal. Elements past Kr have def2's scalar-relativistic core potentials, and there is no other relativity, no spin–orbit coupling and no counterpoise correction. The second continuum is C-PCM, with 1.2 times the van der Waals radii (1.32 Å for H, and at least 2.4 Å for metals) and no surface tensions. The values in a vacuum are on the same structures. There most ions with two or more negative charges don't bind their last electrons, which only the basis holds in. CCSD(T) is a composite estimate of its basis limit in a vacuum, with ωB97M-V's solvation energy added: Hartree–Fock in quadruple zeta, MP2's correlation extrapolated from triple and quadruple zeta (both by PySCF), and Psi4's DLPNO-CCSD(T) less its local MP2 in triple zeta, with its normal cut-offs, but for a tight one on pairs and looser ones on triples. The bases are jun-cc-pV(n+d)Z for H, B to F and Al to Cl, cc-pwCVnZ for the d block, and aug-cc-pwCVnZ less its highest diffuse shell for the heavier p block, with core potentials from Cu on. The d block's outer cores and the heavier p block's d shells are correlated, and other cores are frozen. On 14 small reactions of ours, the local approximation was 0.014 eV (0.6% of their mean size) from canonical CCSD(T) on average, and at most 0.04 eV (3%), and bound every complex a little too weakly.", "charges_and_bond_orders": "Charges, Wiberg's bond orders (both in intrinsic atomic orbitals) and frontier levels are ωB97M-V's in SMD. Atoms are numbered by their lines in that point's own structure, and angles are in degrees.", "free_energies": "A free energy adds to each method's energy the zero-point and thermal terms of a rigid rotor and harmonic oscillator, with Grimme's free-rotor entropy for soft modes, at 1 mol/L. Each state is the lowest arrangement that was found for it, with no symmetry number or entropy of conformers, so values are for one bond. Changes of conformer and of hydrogen bonds, the moves of protons away from an intermediate's centre or within the reactants' and products' complexes, and a metal's uptake of water are all taken to be fast.", "barriers_and_rates": "The barrier is the largest rise in free energy along the path, from the separate reactants, their complex, or any intermediate that is reached before that rise's top. B3LYP-D4, with estimated thermal terms, judges which minima off the path are so reached. But where such a minimum seemed deep enough to raise the barrier, and its way in lay within about 30 kJ/mol of that top, ωB97M-V at 25 °C settles it for all methods. Every method's barrier is along the path that is lowest by ωB97M-V, which needn't be its own lowest. Rates are Eyring's, with no tunnelling or recrossing. The continuum is that of pure water at 25 °C at every temperature, which is a rough stand-in for a hot or concentrated bath, and its own entropy is counted in the energy. Bringing molecules together costs a gas's entropy here, so a barrier from the separate reactants probably grows too fast with temperature, by roughly 15 kJ/mol in 100 K, and these rates give no reliable activation energy."}, "known_errors": "These calculations missed their check against measurements, in every method. On 31 measured rates of molecules in water, ωB97M-V's barriers are 13 kJ/mol (17%) off on average, which is over a hundredfold in rate. It orders 49 of 53 clearly different pairs of molecules' rates rightly, but its differences are about as far off as the measured ones are large. Against 19 etch rates of Si, Ge and their compounds, each taken as one site's barrier, it's 27 kJ/mol (30%) off, and orders only 16 of 21 clear pairs rightly, so it doesn't predict selectivities. Its 22 activation energies are 30 kJ/mol (51%) too low on average. No molecule tested an oxidation, fluoride's attack on Si, or any bond of Si or Ge but Si–O, and nothing tested HfO₂, ZrO₂, a low-k film or any III–V compound but AlN. For Si–N bonds, ωB97M-V's barriers are 38 kJ/mol (40%) too low on average against six etch rates of silicon nitride, and they wrongly make it faster than silica in dilute HF. In our own tests, three new searches in place of the one, with an earlier and less thorough way of following them up, moved 102 barriers by 4 kJ/mol (6%) on average, 13 of them by over 10, and by at most 26. Converging and vibrating the structures again in a triple-zeta basis on every atom moved 21 smaller cases' barriers by 1.2 kJ/mol (1.4%) on average, and by at most 4. The forces leave out the grid's response. Adding it, on a finer grid, moved 34 structures' free energies by 0.3 kJ/mol on average (0.4% of a typical barrier), and by at most 3.", "separate_reactants": {"about": "The zero of every level is the cluster alone at 1 mol/L, and the etchant together with its waters at 1 mol/L, each in the continuum.", "cluster": {"centre": "Si2", "centre's_charge": 1.75, "centre's_neighbours": [{"atoms": "Si2–N5", "group": "NH(Si), which leaves", "length_ang": 1.688, "bond_order": 0.81, "charge": -1.21, "hydrogen_bonds_accepted": 0}, {"atoms": "Si2–O1", "group": "OH", "length_ang": 1.632, "bond_order": 0.75, "charge": -0.9, "hydrogen_bonds_accepted": 0, "angle_from_the_leaving_atom": 106}, {"atoms": "Si2–O3", "group": "OH", "length_ang": 1.631, "bond_order": 0.77, "charge": -0.9, "hydrogen_bonds_accepted": 0, "angle_from_the_leaving_atom": 108}, {"atoms": "Si2–Cl4", "group": "Cl", "length_ang": 2.092, "bond_order": 0.81, "charge": -0.4, "hydrogen_bonds_accepted": 0, "angle_from_the_leaving_atom": 114}], "highest_filled_eV": -10.104, "lowest_empty_eV": 0.615}, "etchant_with_its_waters": {"molecules": "H₂PO₄⁻ + 3 H₂O", "highest_filled_eV": -10.132}}, "mechanism": "associative: the centre takes a new group, and the bond breaks afterwards", "lowest_path_found": [{"point": "the reactants' complex", "molecules": "Si₂H₆NO₂Cl + H₂PO₄⁻ + 3 H₂O", "free_energy_at_25_C_kJ_per_mol": {"ωB97M-V": 9.7, "PBE0-D3(BJ)": -0.4, "r²SCAN-D4": 1.5, "LC-ωPBE-D3(BJ)": 6.3, "ωB97M-V in C-PCM": 7.6}, "energy_without_thermal_terms_by_ωB97M-V_kJ_per_mol": -52.0, "centre": "Si2", "centre's_charge": 1.73, "centre's_neighbours": [{"atoms": "Si2–N5", "group": "NH(Si), which leaves", "length_ang": 1.724, "bond_order": 0.74, "charge": -1.19, "hydrogen_bonds_accepted": 1}, {"atoms": "Si2–O1", "group": "OH", "length_ang": 1.621, "bond_order": 0.78, "charge": -0.93, "hydrogen_bonds_accepted": 0, "angle_from_the_leaving_atom": 108}, {"atoms": "Si2–O3", "group": "OH", "length_ang": 1.617, "bond_order": 0.81, "charge": -0.93, "hydrogen_bonds_accepted": 0, "angle_from_the_leaving_atom": 112}, {"atoms": "Si2–Cl4", "group": "Cl", "length_ang": 2.087, "bond_order": 0.82, "charge": -0.39, "hydrogen_bonds_accepted": 0, "angle_from_the_leaving_atom": 109}]}, {"point": "saddle 1", "what": "Between the two ends of its descents, Si2–O7 forms.", "unstable_mode_per_cm": "122i", "that_mode_mostly_changes": ["Si2–O7"], "free_energy_at_25_C_kJ_per_mol": {"ωB97M-V": 14.5, "PBE0-D3(BJ)": 17.4, "r²SCAN-D4": 15.2, "LC-ωPBE-D3(BJ)": 15.6, "ωB97M-V in C-PCM": 8.7}, "energy_without_thermal_terms_by_ωB97M-V_kJ_per_mol": -52.2, "centre": "Si2", "centre's_charge": 1.71, "centre's_neighbours": [{"atoms": "Si2–N5", "group": "NH(Si), which leaves", "length_ang": 1.713, "bond_order": 0.78, "charge": -1.19, "hydrogen_bonds_accepted": 0}, {"atoms": "Si2–O1", "group": "OH", "length_ang": 1.655, "bond_order": 0.73, "charge": -0.91, "hydrogen_bonds_accepted": 0, "angle_from_the_leaving_atom": 121}, {"atoms": "Si2–O3", "group": "OH", "length_ang": 1.64, "bond_order": 0.76, "charge": -0.93, "hydrogen_bonds_accepted": 0, "angle_from_the_leaving_atom": 119}, {"atoms": "Si2–Cl4", "group": "Cl", "length_ang": 2.165, "bond_order": 0.71, "charge": -0.47, "hydrogen_bonds_accepted": 0, "angle_from_the_leaving_atom": 99}, {"atoms": "Si2–O7", "group": "O(P)", "length_ang": 2.304, "bond_order": 0.19, "charge": -1.0, "hydrogen_bonds_accepted": 1, "angle_from_the_leaving_atom": 81}]}, {"point": "intermediate 1", "what": "an adduct", "molecules": "Si₂H₈PNO₆Cl⁻ + 3 H₂O", "free_energy_at_25_C_kJ_per_mol": {"ωB97M-V": -0.3, "PBE0-D3(BJ)": 2.4, "r²SCAN-D4": 0.5, "LC-ωPBE-D3(BJ)": 1.5, "ωB97M-V in C-PCM": -9.6}, "energy_without_thermal_terms_by_ωB97M-V_kJ_per_mol": -60.9, "centre": "Si2", "centre's_charge": 1.75, "centre's_neighbours": [{"atoms": "Si2–N5", "group": "NH(Si), which leaves", "length_ang": 1.716, "bond_order": 0.78, "charge": -1.19, "hydrogen_bonds_accepted": 0}, {"atoms": "Si2–O1", "group": "OH", "length_ang": 1.679, "bond_order": 0.68, "charge": -0.88, "hydrogen_bonds_accepted": 1, "angle_from_the_leaving_atom": 121}, {"atoms": "Si2–O3", "group": "OH", "length_ang": 1.665, "bond_order": 0.72, "charge": -0.91, "hydrogen_bonds_accepted": 0, "angle_from_the_leaving_atom": 122}, {"atoms": "Si2–Cl4", "group": "Cl", "length_ang": 2.418, "bond_order": 0.47, "charge": -0.63, "hydrogen_bonds_accepted": 0, "angle_from_the_leaving_atom": 89}, {"atoms": "Si2–O7", "group": "O(P)", "length_ang": 1.775, "bond_order": 0.49, "charge": -0.98, "hydrogen_bonds_accepted": 0, "angle_from_the_leaving_atom": 91}], "imaginary_modes_counted_as_real_per_cm": ["29i"]}, {"point": "saddle 2", "what": "Between the two ends of its descents, H27 moves from O14 to N5.", "unstable_mode_per_cm": "939i", "that_mode_mostly_changes": ["N5–H27", "O14–H27"], "free_energy_at_25_C_kJ_per_mol": {"ωB97M-V": 29.3, "PBE0-D3(BJ)": 20.6, "r²SCAN-D4": 17.1, "LC-ωPBE-D3(BJ)": 24.0, "ωB97M-V in C-PCM": 24.5}, "energy_without_thermal_terms_by_ωB97M-V_kJ_per_mol": -36.2, "centre": "Si2", "centre's_charge": 1.75, "centre's_neighbours": [{"atoms": "Si2–N5", "group": "NH(Si), which leaves", "length_ang": 1.796, "bond_order": 0.62, "charge": -1.08, "hydrogen_bonds_accepted": 1}, {"atoms": "Si2–O1", "group": "OH", "length_ang": 1.661, "bond_order": 0.73, "charge": -0.91, "hydrogen_bonds_accepted": 0, "angle_from_the_leaving_atom": 119}, {"atoms": "Si2–O3", "group": "OH", "length_ang": 1.646, "bond_order": 0.77, "charge": -0.92, "hydrogen_bonds_accepted": 0, "angle_from_the_leaving_atom": 119}, {"atoms": "Si2–Cl4", "group": "Cl", "length_ang": 2.395, "bond_order": 0.49, "charge": -0.62, "hydrogen_bonds_accepted": 0, "angle_from_the_leaving_atom": 87}, {"atoms": "Si2–O10", "group": "O(P)", "length_ang": 1.769, "bond_order": 0.52, "charge": -1.0, "hydrogen_bonds_accepted": 0, "angle_from_the_leaving_atom": 89}], "other_changing_bonds": [{"atoms": "N5–H27", "length_ang": 1.338, "bond_order": 0.39}, {"atoms": "O14–H27", "length_ang": 1.191, "bond_order": 0.45}]}, {"point": "intermediate 2", "what": "an adduct", "molecules": "Si₂H₈PNO₆Cl⁻ + 3 H₂O", "free_energy_at_25_C_kJ_per_mol": {"ωB97M-V": -11.2, "PBE0-D3(BJ)": -9.6, "r²SCAN-D4": -12.9, "LC-ωPBE-D3(BJ)": -11.4, "ωB97M-V in C-PCM": -14.7}, "energy_without_thermal_terms_by_ωB97M-V_kJ_per_mol": -84.8, "centre": "Si2", "centre's_charge": 1.77, "centre's_neighbours": [{"atoms": "Si2–N5", "group": "NH₂(Si), which leaves", "length_ang": 1.915, "bond_order": 0.47, "charge": -0.94, "hydrogen_bonds_accepted": 0}, {"atoms": "Si2–O1", "group": "OH", "length_ang": 1.651, "bond_order": 0.74, "charge": -0.88, "hydrogen_bonds_accepted": 1, "angle_from_the_leaving_atom": 90}, {"atoms": "Si2–O3", "group": "OH", "length_ang": 1.643, "bond_order": 0.76, "charge": -0.89, "hydrogen_bonds_accepted": 0, "angle_from_the_leaving_atom": 90}, {"atoms": "Si2–Cl4", "group": "Cl", "length_ang": 2.416, "bond_order": 0.48, "charge": -0.57, "hydrogen_bonds_accepted": 1, "angle_from_the_leaving_atom": 178}, {"atoms": "Si2–O10", "group": "O(P)", "length_ang": 1.651, "bond_order": 0.67, "charge": -0.99, "hydrogen_bonds_accepted": 0, "angle_from_the_leaving_atom": 93}]}, {"point": "saddle 3", "what": "Between the two ends of its descents, Si2–N5 breaks.", "unstable_mode_per_cm": "151i", "that_mode_mostly_changes": ["Si2–N5"], "free_energy_at_25_C_kJ_per_mol": {"ωB97M-V": 7.7, "PBE0-D3(BJ)": 10.3, "r²SCAN-D4": 4.2, "LC-ωPBE-D3(BJ)": 10.6, "ωB97M-V in C-PCM": 1.2}, "energy_without_thermal_terms_by_ωB97M-V_kJ_per_mol": -56.1, "centre": "Si2", "centre's_charge": 1.77, "centre's_neighbours": [{"atoms": "Si2–N5", "group": "NH₂(Si), which leaves", "length_ang": 2.587, "bond_order": 0.14, "charge": -1.0, "hydrogen_bonds_accepted": 0}, {"atoms": "Si2–O1", "group": "OH", "length_ang": 1.635, "bond_order": 0.76, "charge": -0.89, "hydrogen_bonds_accepted": 0, "angle_from_the_leaving_atom": 78}, {"atoms": "Si2–O3", "group": "OH", "length_ang": 1.615, "bond_order": 0.81, "charge": -0.93, "hydrogen_bonds_accepted": 0, "angle_from_the_leaving_atom": 83}, {"atoms": "Si2–Cl4", "group": "Cl", "length_ang": 2.157, "bond_order": 0.73, "charge": -0.44, "hydrogen_bonds_accepted": 1, "angle_from_the_leaving_atom": 177}, {"atoms": "Si2–O10", "group": "O(P)", "length_ang": 1.636, "bond_order": 0.69, "charge": -0.99, "hydrogen_bonds_accepted": 0, "angle_from_the_leaving_atom": 80}]}, {"point": "the products' complex", "molecules": "SiH₃PO₆Cl⁻ + SiH₅N + 3 H₂O", "free_energy_at_25_C_kJ_per_mol": {"ωB97M-V": -21.9, "PBE0-D3(BJ)": -27.7, "r²SCAN-D4": -32.0, "LC-ωPBE-D3(BJ)": -23.0, "ωB97M-V in C-PCM": -28.4}, "energy_without_thermal_terms_by_ωB97M-V_kJ_per_mol": -82.2, "centre": "Si2", "centre's_charge": 1.77, "centre's_neighbours": [{"atoms": "Si2–N5", "group": "NH₂(Si), which leaves", "length_ang": 3.679, "bond_order": 0, "charge": -0.99, "hydrogen_bonds_accepted": 1}, {"atoms": "Si2–O1", "group": "OH", "length_ang": 1.609, "bond_order": 0.81, "charge": -0.94, "hydrogen_bonds_accepted": 0}, {"atoms": "Si2–O3", "group": "OH", "length_ang": 1.614, "bond_order": 0.8, "charge": -0.93, "hydrogen_bonds_accepted": 0}, {"atoms": "Si2–Cl4", "group": "Cl", "length_ang": 2.084, "bond_order": 0.81, "charge": -0.39, "hydrogen_bonds_accepted": 0}, {"atoms": "Si2–O10", "group": "O(P)", "length_ang": 1.638, "bond_order": 0.69, "charge": -1.0, "hydrogen_bonds_accepted": 0}]}], "barrier": {"at_25_C_kJ_per_mol": {"ωB97M-V": 29.6, "PBE0-D3(BJ)": 21.0, "r²SCAN-D4": 17.2, "LC-ωPBE-D3(BJ)": 24.0, "ωB97M-V in C-PCM": 34.1}, "range_over_the_methods_kJ_per_mol": 16.9, "that_range_as_percent_of_ωB97M-V's_barrier": 57, "by_ωB97M-V_it_runs": "from intermediate 1 to saddle 2", "its_parts_by_ωB97M-V_kJ_per_mol": {"energy_in_a_vacuum": 67.7, "the_continuum": -42.9, "zero_point_energy": -2.0, "thermal_enthalpy": -5.8, "minus_T_times_entropy": 12.6}, "the_same_rise_by_the_structures'_B3LYP-D4_kJ_per_mol": 14.7}, "rates": [{"celsius": 25, "barrier_by_ωB97M-V_kJ_per_mol": 29.6, "log10_of_the_rate_per_second_with_1_mol_per_L_of_etchant": {"ωB97M-V": 7.6, "PBE0-D3(BJ)": 9.1, "r²SCAN-D4": 9.8, "LC-ωPBE-D3(BJ)": 8.6, "ωB97M-V in C-PCM": 6.8}, "log10_of_the_dilute_rate_constant_from_the_separate_reactants_by_ωB97M-V_L_per_mol_s": 7.7}, {"celsius": 80, "barrier_by_ωB97M-V_kJ_per_mol": 41.1, "log10_of_the_rate_per_second_with_1_mol_per_L_of_etchant": {"ωB97M-V": 6.8, "PBE0-D3(BJ)": 8.1, "r²SCAN-D4": 8.6, "LC-ωPBE-D3(BJ)": 7.6, "ωB97M-V in C-PCM": 7.5}}, {"celsius": 160, "barrier_by_ωB97M-V_kJ_per_mol": 58.4, "log10_of_the_rate_per_second_with_1_mol_per_L_of_etchant": {"ωB97M-V": 5.9, "PBE0-D3(BJ)": 7.0, "r²SCAN-D4": 7.4, "LC-ωPBE-D3(BJ)": 6.6, "ωB97M-V in C-PCM": 6.5}}], "net_reaction": {"about": "That bond's reaction with the neutral reagent, between separate molecules in the continuum with no explicit water, each at 1 mol/L but for water, which is pure. Against eight measured equilibria, ωB97M-V's net reactions are 28 kJ/mol (109%) too favourable for the four in which HF replaces a borate's OH, and 6 (47%) off on average for the rest.", "smiles": "O=P(O)(O)O + O[Si](O)(Cl)N[SiH3] >> N[SiH3] + O=P(O)(O)O[Si](O)(O)Cl", "free_energy_at_25_C_kJ_per_mol": {"ωB97M-V": -20.3, "PBE0-D3(BJ)": -18.3, "r²SCAN-D4": -22.3, "LC-ωPBE-D3(BJ)": -19.4, "CCSD(T)": -20.9, "ωB97M-V in C-PCM": -22.8}, "energy_without_thermal_terms_by_ωB97M-V_kJ_per_mol": -23.3}, "other_saddles_or_held_points": {"about": "These are the structures' own B3LYP-D4 energies, with no thermal terms, above the reactants' complex. None is on the paths above.", "list": [{"between": ["the reactants' complex", "a side reaction's product"], "is_a_saddle": true, "energy_kJ_per_mol": 26.6, "changing_bonds_ang": ["Si–O 2.58"]}]}, "starts_in_the_search": 10439, "series": ["Si(OH)₂R–NHSiH₃, in which what changes is the group R on the centre", "SiCl(OH)₂–NHSiH₃ with each etchant"], "structures_ang": {"the separate cluster": ["O 1.765 0.213 0.268", "Si 0.550 0.442 -0.798", "O 0.817 -0.125 -2.304", "Cl 0.283 2.509 -0.977", "N -0.790 -0.360 -0.156", "Si -1.158 -0.735 1.505", "H 2.536 0.800 0.277", "H 1.335 0.393 -2.939", "H -1.511 -0.622 -0.831", "H -2.620 -0.955 1.602", "H -0.752 0.394 2.377", "H -0.455 -1.956 1.975"], "the reactants' complex": ["O -2.263 0.167 0.388", "Si -1.737 1.098 -0.831", "O -0.678 2.250 -0.425", "Cl -3.400 2.130 -1.557", "N -1.131 0.053 -2.062", "Si -1.602 -1.621 -2.297", "O 3.933 0.819 -1.066", "P 2.568 0.426 -0.613", "O 2.722 -0.860 0.317", "O 1.732 1.470 0.107", "O 1.744 -0.070 -1.902", "O 0.569 -2.021 1.280", "O -0.822 -0.073 2.598", "O 1.213 1.650 2.720", "H -1.750 0.118 1.243", "H 0.274 1.964 -0.242", "H -0.954 0.537 -2.948", "H -3.074 -1.794 -2.368", "H -1.091 -2.441 -1.174", "H -0.988 -2.072 -3.567", "H 1.866 -1.260 0.669", "H -0.093 0.597 2.734", "H 0.020 -1.381 1.795", "H -0.006 -2.325 0.560", "H 0.757 -0.040 -1.824", "H -1.259 -0.193 3.454", "H 1.499 1.573 1.770", "H 1.952 1.299 3.239"], "saddle 1": ["O 2.414 0.383 1.328", "Si 2.425 -0.973 0.379", "O 2.976 -0.782 -1.154", "Cl 4.241 -1.793 1.226", "N 1.373 -2.282 0.717", "Si -0.163 -2.713 0.042", "O 0.440 -0.053 -0.340", "P 0.136 0.615 -1.680", "O 0.222 2.192 -1.507", "O 1.054 0.214 -2.793", "O -1.356 0.283 -2.104", "O -3.173 0.544 -0.216", "O -0.728 3.228 0.721", "O -1.197 0.723 1.668", "H 1.668 0.969 1.127", "H 2.342 -0.455 -1.841", "H 1.813 -3.033 1.248", "H -1.329 -2.005 0.620", "H -0.333 -4.155 0.380", "H -0.217 -2.601 -1.435", "H -0.172 2.580 -0.663", "H -1.571 3.684 0.577", "H -2.607 0.609 0.589", "H -3.628 1.399 -0.277", "H -2.058 0.405 -1.388", "H -0.955 2.414 1.231", "H -1.063 0.274 2.515", "H -0.554 0.328 1.025"], "intermediate 1": ["O -2.588 0.919 -1.425", "Si -0.968 1.267 -1.694", "O -0.164 0.268 -2.756", "Cl -1.683 2.528 -3.629", "N -0.244 2.692 -1.070", "Si 0.446 2.901 0.502", "O -0.495 0.358 -0.245", "P -1.050 -0.844 0.561", "O -2.596 -0.552 0.771", "O -0.487 -0.743 2.017", "O -0.783 -2.160 -0.088", "O 0.846 -4.049 0.997", "O 2.698 -0.484 -0.074", "O 1.839 -1.795 2.222", "H -3.205 1.287 -2.074", "H 0.314 -0.447 -2.307", "H -0.274 3.518 -1.663", "H -0.496 2.616 1.611", "H 0.856 4.327 0.596", "H 1.665 2.079 0.732", "H -2.926 0.000 0.011", "H 0.450 -1.159 2.146", "H 0.190 -3.427 0.592", "H 0.324 -4.634 1.566", "H 2.073 -0.833 -0.730", "H 2.378 0.419 0.093", "H 1.617 -2.698 1.889", "H 2.265 -1.353 1.448"], "saddle 2": ["O -0.921 0.645 3.047", "Si 0.138 0.136 1.874", "O 0.712 -1.407 1.847", "Cl 1.877 0.623 3.447", "N 0.890 1.363 0.799", "Si -0.162 2.662 0.168", "O -0.784 -2.420 -0.167", "P -1.670 -1.198 -0.298", "O -1.900 -0.649 -1.674", "O -1.143 -0.083 0.674", "O -3.145 -1.557 0.256", "O 0.083 0.364 -3.144", "O 1.722 -2.418 -1.179", "O 1.866 0.210 -1.229", "H -1.842 0.612 2.745", "H 0.237 -1.968 1.187", "H 1.715 1.770 1.250", "H -1.264 2.954 1.109", "H -0.699 2.279 -1.150", "H 0.703 3.857 0.027", "H -0.688 0.005 -2.621", "H 2.264 -2.873 -0.517", "H 1.223 0.345 -1.998", "H -0.161 1.275 -3.365", "H -3.138 -1.964 1.139", "H 0.789 -2.492 -0.847", "H 1.398 0.722 -0.260", "H 1.900 -0.792 -1.122"], "intermediate 2": ["O -1.161 -0.480 -2.095", "Si -0.603 -1.134 -0.685", "O -0.871 -2.685 -0.212", "Cl 1.358 -1.892 -1.877", "N -2.204 -0.580 0.208", "Si -2.588 -1.344 1.807", "O 1.341 1.453 1.860", "P 0.478 1.350 0.638", "O 1.201 1.959 -0.643", "O 0.361 -0.220 0.295", "O -0.904 1.941 0.691", "O 3.379 0.544 -1.133", "O -2.099 2.301 -1.817", "O 3.804 0.353 1.574", "H -0.565 -0.562 -2.856", "H -0.204 -3.339 -0.466", "H -2.094 0.444 0.348", "H -3.238 -2.639 1.544", "H -3.512 -0.419 2.499", "H -1.323 -1.475 2.551", "H 2.927 0.782 1.754", "H 3.653 0.416 -0.190", "H 2.908 -0.280 -1.370", "H 4.467 0.975 1.909", "H -1.884 1.398 -2.117", "H -1.693 2.323 -0.922", "H -3.004 -0.685 -0.429", "H 2.068 1.495 -0.868"], "saddle 3": ["O -0.738 -2.683 0.490", "Si -0.251 -1.495 -0.521", "O -1.033 -1.295 -1.920", "Cl 1.581 -2.381 -1.235", "N -2.436 -0.509 0.454", "Si -2.619 -0.811 2.161", "O 1.201 1.943 1.226", "P 0.465 1.431 0.024", "O 1.330 1.575 -1.306", "O 0.341 -0.164 0.223", "O -0.889 2.013 -0.268", "O 3.656 0.349 -1.047", "O -2.140 1.067 -2.455", "O 3.661 0.909 1.623", "H -0.122 -3.422 0.614", "H -1.501 -0.435 -2.132", "H -2.270 0.472 0.211", "H -3.083 -2.204 2.349", "H -3.609 0.095 2.809", "H -1.316 -0.599 2.833", "H 2.765 1.333 1.547", "H 3.778 0.498 -0.073", "H 3.380 -0.580 -1.122", "H 4.263 1.625 1.875", "H -1.761 1.430 -3.270", "H -1.689 1.553 -1.714", "H -3.202 -0.857 -0.126", "H 2.239 1.142 -1.250"], "the products' complex": ["O -0.337 -1.020 -1.816", "Si -1.610 -0.347 -1.098", "O -2.334 0.657 -2.133", "Cl -2.938 -1.844 -0.516", "N 1.321 -2.383 -0.201", "Si 0.507 -3.262 1.076", "O 0.271 1.473 2.002", "P -0.619 1.792 0.837", "O 0.209 2.338 -0.408", "O -1.218 0.382 0.316", "O -1.764 2.736 1.057", "O 2.455 1.064 -0.929", "O -3.555 2.698 -0.957", "O 2.398 -0.105 1.528", "H 0.297 -1.567 -1.229", "H -2.845 1.435 -1.756", "H 1.894 -2.963 -0.818", "H -0.334 -2.298 1.820", "H 1.439 -3.918 2.031", "H -0.338 -4.304 0.446", "H 1.621 0.462 1.784", "H 3.202 1.675 -1.020", "H 2.591 0.612 -0.057", "H 3.107 0.126 2.147", "H -3.476 3.518 -1.469", "H -2.929 2.807 -0.190", "H 1.911 -1.627 0.166", "H 1.074 1.861 -0.610"]}, "run_times": ["search by a learned potential (OrbMol-v2) plus a model of solvation (28 atoms): 730 s on 32 vCPUs (Intel Xeon).", "convergence of saddles, with the descents to their ends, by B3LYP-D4 in C-PCM water, in PySCF, 3 runs (28 atoms): 726 to 1,516 s each on 16 vCPUs (AMD EPYC).", "relaxation of the lowest candidates by B3LYP-D4 in C-PCM water, in PySCF, 5 runs (28 atoms): 65 to 546 s each on 16 vCPUs (AMD EPYC, Intel Xeon).", "vibrations by B3LYP-D4 in C-PCM water, in PySCF, 7 runs (28 atoms): 479 to 921 s each on 32 vCPUs (AMD EPYC).", "search by a learned potential (OrbMol-v2) plus a model of solvation, 3 runs (12 to 16 atoms): 91 to 438 s each on 16 vCPUs (AMD EPYC).", "relaxation of the lowest candidates by B3LYP-D4 in C-PCM water, in PySCF, 4 runs (7 to 16 atoms): 19 to 201 s each on 4 vCPUs (AMD EPYC).", "vibrations by B3LYP-D4 in C-PCM water, in PySCF, 3 runs (7 to 12 atoms): 32 to 288 s each on 4 vCPUs (AMD EPYC, Intel Xeon).", "vibrations by B3LYP-D4 in C-PCM water, in PySCF, 2 runs (13 to 16 atoms): 127 to 207 s each on 16 vCPUs (AMD EPYC).", "search by a learned potential (OrbMol-v2) plus a model of solvation, 2 runs (7 to 8 atoms): 22 to 161 s each on 4 vCPUs (AMD EPYC).", "relaxation of the lowest candidates by B3LYP-D4 in C-PCM water, in PySCF (13 atoms): 211 s on 8 vCPUs (AMD EPYC).", "def2-TZVPD single points in PySCF, in four functionals in SMD water, and in ωB97M-V also in C-PCM and a vacuum, 7 runs (28 atoms): 577 to 1,048 s each on 8 vCPUs (AMD EPYC, Intel Xeon).", "def2-TZVPD single points in PySCF, in four functionals in SMD water, and in ωB97M-V also in C-PCM and a vacuum, 5 runs (7 to 16 atoms): 45 to 304 s each on 4 vCPUs (AMD EPYC, Intel Xeon)."]}